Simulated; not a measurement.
{"material": "amorphous Sn₇₉Ge₁₆Ga₅ oxide", "nominal_atomic_percent": {"Ga": 1.68, "Ge": 5.38, "O": 66.39, "Sn": 26.55}, "how_its_cells_were_made": "The learned potential PET-MAD-S 1.6 cooled 6 melts of about 99 atoms (starting temperature 3200 to 3600 K) at 70 to 80 K/ps, with its pressure corrected to DFT's, to 45% of their starting temperature, and then to 300 K in a few ps. VASP, in r²SCAN+rVV10 without spin, then relaxed each glass's atoms and volume at 0 K. Springs kept the hot anions from pairing. So fast a quench leaves more disorder than a real glass has, and the composition may really crystallise or unmix.", "cell": "Number 4 of 6. One cell's values scatter about the glass's.", "atoms_in_the_cell": {"Ge": 6, "O": 66, "Sn": 27}, "structure": {"method": "A learned potential's quench, last relaxed in r²SCAN+rVV10 by our DFT code.", "cubic_cell_side_angstrom": 10.765, "positions_angstrom": {"Ge": [[5.37, 0.29, 4.05], [2.35, 9.99, 4.31], [7.43, 2.41, 2.81], [0.18, 2.87, 9.48], [2.7, 6.23, 1.39], [3.48, 8.97, 0.21]], "O": [[3.52, 0.73, 8.19], [9.54, 8.41, 0.38], [2.94, 2.71, 3.96], [5.8, 4.11, 3.53], [3.26, 2.16, 1.19], [5.29, 1.01, 5.61], [6.63, 6.56, 2.84], [1.28, 7.18, 1.79], [10.76, 10.62, 0.67], [5.52, 1.02, 10.3], [8.8, 8.51, 6.47], [1.39, 0.22, 3.24], [9.7, 9.74, 3.41], [8.82, 5.54, 0.56], [5.09, 5.56, 8.08], [8.25, 3.23, 7.16], [9.36, 7.17, 4.12], [10.74, 2.43, 4.88], [5.67, 3.38, 6.74], [3.94, 10.14, 3.56], [7.83, 2.21, 4.56], [10.59, 7.19, 9.25], [0.66, 4.34, 10.66], [0.03, 4.27, 8.33], [6.58, 9.87, 3.72], [8.72, 1.17, 2.5], [7.01, 2.91, 1.09], [2.17, 2.83, 6.72], [2.71, 10.61, 0.2], [5.99, 9.49, 6.91], [4.86, 9.68, 1.24], [1.48, 1.82, 10.04], [9.66, 9.78, 8.55], [3.85, 3.41, 9.18], [2.84, 4.85, 2.44], [7.94, 0.22, 0.05], [3.97, 5.32, 5.61], [8.41, 0.36, 6.11], [5.03, 4.55, 1.1], [0.06, 5.0, 2.76], [7.1, 5.84, 5.85], [2.02, 8.2, 10.31], [5.68, 1.63, 2.86], [0.32, 10.7, 5.76], [7.22, 8.81, 1.35], [8.36, 6.13, 8.13], [2.87, 10.5, 5.94], [7.18, 0.98, 8.27], [3.34, 7.96, 7.21], [0.43, 7.27, 6.52], [9.92, 4.92, 5.6], [10.71, 1.8, 7.91], [3.96, 7.49, 1.33], [9.41, 2.69, 10.41], [8.39, 4.01, 2.67], [4.66, 7.53, 4.21], [1.38, 9.89, 8.21], [6.5, 6.31, 10.61], [1.8, 8.31, 4.46], [2.93, 5.73, 10.42], [7.3, 8.64, 9.26], [6.68, 3.83, 9.43], [1.54, 5.63, 4.65], [2.33, 5.48, 7.64], [0.48, 2.59, 2.11], [4.57, 9.14, 9.53]], "Sn": [[0.3, 9.19, 9.99], [0.39, 6.89, 3.52], [2.47, 6.77, 5.98], [9.05, 6.6, 6.02], [7.36, 2.03, 10.06], [6.94, 4.77, 7.63], [8.93, 10.0, 1.6], [6.28, 9.83, 10.58], [8.45, 7.06, 9.98], [1.7, 0.93, 7.15], [5.65, 8.39, 2.67], [4.16, 9.66, 7.52], [1.2, 5.77, 9.24], [10.19, 3.33, 6.62], [1.28, 3.73, 3.74], [3.76, 4.0, 7.17], [9.55, 0.69, 4.42], [4.24, 3.27, 2.55], [4.92, 5.05, 9.97], [9.95, 4.0, 1.29], [7.79, 9.83, 7.65], [5.61, 5.83, 4.52], [7.01, 5.11, 1.5], [1.49, 1.01, 1.4], [3.62, 1.57, 10.04], [10.72, 9.13, 6.93], [6.95, 1.82, 6.36]]}}, "density": {"method": "The volume that VASP's r²SCAN+rVV10 gave after the learned potential's quench.", "known_error": "It was 4% from the measured density (root mean square) in 45 oxide glasses and dense films.", "g_per_cm3": 6.25}, "thermal_conductivity": {"method": "Calculated by the harmonic theory of Allen and Feldman, in r²SCAN+rVV10 without spin, by our plane-wave PAW DFT code. That relaxed the cell's atoms again at its volume, to 0.003 eV/Å, and found its force constants by perturbation theory, at 500 eV and Γ. They were interpolated to 4×4×4 wavevectors, with the long-ranged forces of the Born charges. A mode's diffusivity sums its couplings to the others by the heat flux, and we gave that sum's delta function a Gaussian's standard deviation of 1.1 meV, which is four spacings of the lower half of the modes. The modes have Bose–Einstein statistics, and the structure is frozen at every temperature. Anharmonicity, the long free paths of sound waves, any electrons' heat and a film's interfaces are left out.", "known_error": "It usually reads low, and it failed its check on films. For about 55 bulk oxide glasses at room temperature, it gave a median 0.8 of the measured value, and 0.65 to 1.1 for eight in ten. About a quarter of those were measured as diffusivities, which we multiplied by our own heat capacities. For 19 oxide and nitride films the median was 0.8 too, but that range was 0.5 to 1.6, and it predicted the changes between one laboratory's films no better than assuming none. In–Zn and In–Ga–Zn oxides read 0.45 to 0.75, and no oxide of Hf or Zr could be checked. Other temperatures are nearly unchecked, and the cold values can be much lower still, as Si₃N₄'s was at 100 K.", "at_300_k_w_per_m_k": 0.752, "along_x_y_and_z_at_300_k_w_per_m_k": [0.776, 0.739, 0.741], "by_temperature_w_per_m_k": {"100 K": 0.409, "150 K": 0.544, "200 K": 0.638, "250 K": 0.704, "300 K": 0.752, "400 K": 0.811, "500 K": 0.844, "600 K": 0.864}}, "dielectric_response": {"method": "Perturbation theory in r²SCAN+rVV10 by our DFT code, on a shifted 2×2×2 mesh, with the ions' part from the harmonic modes at Γ. One soft mode can dominate that part in a cell.", "known_error": "These weren't themselves checked against measurements. In 356 oxide cells both constants were a median 2% above those of a method in VASP, whose static constant erred by about 25% against measured oxides. That one was 1.6 to 1.8 times too high for five of nine films with much La or Zr, and only 0.4 to 0.6 of the four highest measured constants, those of Nb₂O₅, SrTa₂O₆, LaLuO₃ and a bismuth borate.", "electronic_dielectric_constant": 4.17, "static_dielectric_constant": 12.2, "mean_born_charges_e": {"Ge": 3.64, "O": -2.03, "Sn": 4.16}}, "run_times": ["r²SCAN+rVV10 relaxation, perturbation theory with a field and Allen–Feldman sums in our DFT code (99 atoms): 609 s on 16 vCPUs (AMD EPYC)."]}